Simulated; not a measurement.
{"formula": "CaB4Se7", "space_group": "Pmn2_1", "property": "relaxed structure and formation energy", "method": {"name": "r²SCAN", "program": "dft", "known_error": "On compounds other than oxides and halides in our tests, it missed measured formation enthalpies by 0.06 eV per atom and volumes by 1.6% on average. Its competing phases and elements may have used any of our builds. Put on one zero, their energies agreed within 0.13 meV per atom in nine of ten, but about one magnetic run in fifty ended in another state."}, "notes": ["The hull is built from a list of measured and predicted phases of these elements, in the same method. Most of those were relaxed by a learned potential and then loosely by DFT, which in a few left the potential's cell as it was.", "A label such as B1 counts that element's sites, in the structure's order.", "The formation energy is relative to fcc Ca, α-rhombohedral B and trigonal Se.", "Our list of phases has no other structure of this formula, so none was compared.", "The gap in r²SCAN is typically 20 to 30% too narrow, by our tests."], "caution": "Some of these results are doubtful; see the notes after them.", "structure": {"cell": {"a": 14.023, "b": 5.832, "c": 5.645}, "sites": [["Ca", "2a", 0, 0.1398, 0], ["B", "4b", 0.1236, 0.6678, 0.314], ["B", "4b", 0.2481, 0.1718, 0.3305], ["Se", "2a", 0, 0.8234, 0.4359], ["Se", "4b", 0.1235, 0.7125, -0.0484], ["Se", "4b", 0.1229, 0.3299, 0.414], ["Se", "4b", 0.2434, 0.8333, 0.4508]], "relaxed_in": "r²SCAN", "before_relaxation": {"source": "a guess, made by putting other elements into a known structure and scaling its cell", "space_group": "Pmn2_1", "cell": {"a": 13.941, "b": 5.808, "c": 5.59}, "sites": [["Ca", "2a", 0, 0.2005, 0], ["B", "4b", 0.1243, 0.6719, 0.4096], ["B", "4b", 0.248, 0.1756, 0.4321], ["Se", "2a", 0, 0.8074, 0.5267], ["Se", "4b", 0.1284, 0.7156, 0.0552], ["Se", "4b", 0.1285, 0.3419, 0.5034], ["Se", "4b", 0.2366, 0.8463, 0.5558]]}}, "values": {"formation_energy_eV_per_atom": -0.481, "energy_above_hull_meV_per_atom": 83, "cohesive_energy_eV_per_atom": 4.19, "band_gap_eV": 2.63, "gap_is_direct": false, "least_direct_gap_eV": 2.65, "density_g_per_cm3": 4.58, "volume_Å3_per_atom": 19.24, "magnetic_order": "none", "dimensions_of_bonding": 3, "is_polar": true, "nearest_neighbours_Å": {"B–Se": 2.04, "Ca–Se": 3.05}, "neighbours": {"Ca": "10 Se (5 at 3.05 to 3.11 and 5 at 3.61 to 3.77 Å) [2 more Se at 3.89 Å]", "B1 and B2": "4 Se at 2.04 to 2.15 Å", "Se1 and Se2": "2 B at 2.04 to 2.07 Å (112 to 113° apart) and 2 Ca (1 at 3.05 to 3.08 and 1 at 3.68 to 3.77 Å)", "Se3": "2 B at 2.04 and 2.05 Å (112° apart) and 1 Ca at 3.11 Å", "Se4": "3 B (2 at 2.09 and 1 at 2.15 Å) and 1 Ca at 3.61 Å"}, "shortest_distances_of_other_pairs_Å": {"Ca–B": 3.7}, "lowest_mixture_of_other_formulas": [{"formula": "BSe2", "space_group": "P2_1/c", "share_of_atoms": 0.5, "formation_energy_eV_per_atom": -0.194, "structure_is_from": "the Materials Project"}, {"formula": "BSe", "space_group": "C2/m", "share_of_atoms": 0.333, "formation_energy_eV_per_atom": -0.238, "structure_is_from": "our own calculations"}, {"formula": "CaSe", "space_group": "Fm-3m", "share_of_atoms": 0.167, "formation_energy_eV_per_atom": -2.324, "structure_is_from": "the Materials Project"}], "energy_above_that_mixture_meV_per_atom": 83}, "notes_on_the_results": {"notes": ["DFT reaches this structure both by itself and after a learned potential has taken the relaxation's first steps. No distortion of lower symmetry was looked for, except any that an order of spins or orbitals brings, so the crystal may be unstable against one.", "The crystal's relaxation moved far from the starting structure.", "Through its 10 Se, Ca shares edges with 2 Ca and 8 B, and corners with 2 Ca and 6 B. Through its 4 Se, B1 shares edges with 2 Ca, and corners with 2 Ca and 5 B (B–Se–B 110 to 114°). Through its 4 Se, B2 shares edges with 2 Ca, and corners with 1 Ca and 6 B (B–Se–B 110 to 114°).", "No moments survive from a start with parallel spins.", "The band gap is indirect, from Γ to a point near k = (0, 0.13, 0). At their nearest, the two edges' k-points lie 0.14 Å⁻¹ apart. The least direct gap lies at Γ. Here k is in the reciprocal axes of the conventional cell."]}, "run_times": {"relaxation_and_ground_state": ["The learned potential PET-MAD, first guess at the structure, which DFT may not use (24 atoms): 16 s on 4 vCPUs (AMD EPYC).", "r²SCAN single point, 3 runs (24 atoms): from 32 s (24 k-points, spin-polarised) to 41 s (80 k-points) on 4 vCPUs (AMD EPYC), summing to 1.8 min.", "r²SCAN relaxation, 2 runs (24 atoms): 15 s (24 k-points, 6 steps) and 17 s (18 k-points, 7 steps) on 16 vCPUs (AMD EPYC).", "r²SCAN single point with band energies, 2 runs (24 atoms, 24 k-points): 18 s (bands at 32 k-points) and 20 s (bands at 47 k-points) on 16 vCPUs (AMD EPYC).", "r²SCAN single point with band energies (24 atoms, 24 k-points, bands at 10 k-points): 34 s on 4 vCPUs (AMD EPYC).", "Together these used 29 vCPU-minutes."]}}